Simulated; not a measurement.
{"material": "amorphous SiO₂/largely crystalline HfO₂ with an oxide layer of 75% Ce and 25% Tc", "family": "dipole layers between amorphous silica and largely crystalline hafnia", "design": {"dopant": "Ce", "codopant": "Tc", "share": 25}, "added_cations_1e14_per_cm2": {"Ce": 5.44, "Tc": 1.81}, "method": "Learned potentials made this structure. NEP89 quenched the two films, and PET-MAD relaxed them, and then, with every mass set to 25 u, melted the middle of the stack at 5000 K, held it at 3200 K for 4.5 ps, cooled it to 1400 K in 9 ps and then to 100 K, and relaxed it. r²SCAN at 500 eV (PAW, Γ point, dipole correction) then relaxed it for up to 12 steps, towards 0.12 eV/Å. Atoms tagged 0 stayed where the potentials put them, and those tagged 2 moved as one body. The undoped stacks' and crystalline oxides' values were calculated beforehand in the DFT code, with the same PAW files. A threshold shift is the vacuum step of a blank, which is the same stack with a layer of HfO₂, less this stack's. In trials with Tc alone, no chain of bonds joined the silica to the hafnia in 8 of 11 cells. The shift of such a cell is that of two separate faces with the oxide between them, and not of a bonded gate stack.", "check_against_measurements": "This method missed its check: for six elements, differences between mean shifts were 0.32 V off, where 0.25 was allowed and predicting no change gives 0.44. That supports a large change's direction, and not its size. The other quantities are unchecked. No measured shift was compared for Ce. No measured shift was compared for Tc.", "limits": "There is no silicon channel, gate metal or fixed charge, and the layer was put at the interface by hand. The potentials have no explicit long-range electrostatics. PET-MAD's energies favour large dipoles more than r²SCAN's do, so it probably exaggerates differences between layers. The slab's free faces can set its gap. The melt's height is fixed by an assumed volume for each oxide, which the added thickness mostly repeats.", "note": "This is one small glass. Its step scatters from glass to glass by 0.6 to 1.2 V, depending on the layer, so only the mean of many is a prediction. A state's shares are as the DFT code divides it among the atoms, and another division would give other shares.", "zero_of_the_shifts": "The blank only adds HfO₂ to HfO₂, which should shift nothing, yet its vacuum step lies 0.26 ± 0.05 V from that of the stack with no layer, for an unknown cause. So the zero of these shifts is unsure by about that much, and those from the blank were mostly more negative than the measured ones.", "threshold_shift_of_all_cells_V": {"mean": -0.52, "standard_error": 0.061, "cells": 114, "mean_from_the_stack_with_no_layer": -0.253}, "r2SCAN": {"vacuum_step_hafnia_less_silica_eV": -1.133, "slab_gap_eV": 1.463, "highest_filled_state_shares": {"O": 0.94, "Si": 0.0, "Hf": 0.05, "Ce": 0.01, "Tc": 0.01}, "lowest_empty_state_shares": {"O": 0.37, "Si": 0.01, "Hf": 0.01, "Ce": 0.23, "Tc": 0.39}, "threshold_shift_V": -0.157, "largest_force_left_eV_per_angstrom": 0.072, "dopants": {"Ce": {"effective_coordination_number": 5.27, "oxygen_bond_angstrom": 2.228, "share_of_its_oxygens_on_Si": 0.21, "share_of_its_oxygens_on_Hf": 0.62}, "Tc": {"effective_coordination_number": 4.13, "oxygen_bond_angstrom": 1.741, "share_of_its_oxygens_on_Si": 0.11, "share_of_its_oxygens_on_Hf": 0.33}}, "Si_O_Si_bridges": 44, "oxygens_on_one_Si": 8, "O_O_bonds": 0}, "structure_from_the_learned_potentials": {"cell_angstrom": [10.5, 10.5, 30.0], "elements": "O Si O Si O O O Si Si Si Si O O O O O O O Si O O O O O O O O Si Si O O O Si Si Si Si O O O O O Si O Si Si O O Si O O O Si Si Si O O Si O O O O O O O O O O Si Si O O Si O O O Hf Hf O O O O Hf Hf O O Hf O O O Hf Hf O Hf O O O O O O Hf Hf Hf O Hf Hf O O O O O O O O O Hf Hf Hf O O O O Hf Hf O O O Hf O O Hf O Hf Hf O Hf O O O O Hf O O O O O O Ce Ce O O Ce O Tc Ce Ce O O O O Ce O O O O Tc O O O O O O", "tags": "000111001000100001110011001000101100001100001110000111111100111110111110122111221122221221111121112222111211111111122221222222111121212122122222111111111111111111111111111", "positions_angstrom": [[5.39, 8.342, 5.737], [2.246, 3.444, 5.82], [2.34, 6.485, 7.804], [0.861, 8.929, 11.085], [9.426, 5.44, 11.097], [6.035, 9.356, 12.904], [1.194, 2.421, 5.103], [0.856, 8.887, 6.319], [7.946, 5.773, 11.756], [4.861, 2.137, 6.435], [2.404, 6.354, 6.175], [0.125, 1.775, 7.428], [10.047, 9.136, 10.104], [1.341, 10.381, 5.881], [5.27, 7.155, 8.052], [6.27, 3.005, 6.447], [5.158, 4.375, 8.295], [3.364, 3.407, 9.953], [1.175, 1.402, 11.185], [5.096, 6.806, 12.808], [3.773, 2.955, 5.528], [7.704, 4.504, 8.331], [7.824, 1.702, 12.691], [3.814, 4.599, 12.138], [3.962, 6.274, 5.807], [1.108, 8.76, 7.916], [2.034, 8.131, 10.218], [6.443, 4.4, 7.3], [5.823, 9.786, 6.35], [7.312, 9.922, 5.761], [8.104, 0.215, 10.446], [1.628, 7.661, 5.58], [4.138, 5.61, 13.368], [7.282, 3.788, 9.802], [0.986, 2.712, 8.408], [5.941, 8.342, 8.908], [6.418, 5.698, 6.308], [5.719, 9.681, 7.979], [1.545, 10.367, 11.446], [10.148, 1.614, 11.72], [4.353, 1.982, 7.986], [0.433, 1.247, 5.924], [5.031, 0.62, 5.877], [8.786, 10.09, 6.314], [8.553, 1.522, 11.276], [5.106, 9.936, 16.117], [0.511, 8.152, 12.446], [1.553, 7.498, 8.818], [9.752, 8.802, 6.051], [9.444, 0.815, 5.462], [1.853, 4.984, 5.485], [2.67, 3.869, 11.331], [0.165, 5.179, 10.078], [5.974, 7.991, 12.036], [8.799, 5.871, 19.268], [2.064, 2.502, 12.006], [4.42, 3.21, 15.382], [6.03, 2.721, 9.893], [0.121, 3.906, 9.055], [8.699, 10.322, 7.929], [7.591, 8.359, 9.14], [5.418, 8.258, 10.468], [7.485, 7.311, 11.894], [0.3, 6.533, 9.23], [1.378, 1.703, 9.611], [2.088, 3.343, 7.419], [3.618, 9.064, 18.419], [8.643, 9.588, 9.393], [4.663, 3.084, 9.105], [7.973, 4.993, 13.171], [6.903, 5.028, 10.757], [5.295, 6.881, 6.45], [8.654, 2.416, 19.304], [7.948, 0.619, 24.893], [7.62, 9.369, 23.08], [10.188, 5.81, 20.809], [9.135, 9.405, 16.86], [6.312, 7.668, 21.234], [10.388, 0.624, 24.842], [5.091, 9.375, 22.884], [2.518, 0.706, 17.056], [2.207, 7.568, 19.403], [1.257, 4.119, 23.368], [2.697, 4.118, 24.895], [5.138, 7.623, 24.842], [9.093, 5.869, 24.468], [8.893, 4.135, 20.999], [7.948, 4.119, 24.897], [2.37, 2.369, 23.081], [2.101, 0.639, 19.203], [7.54, 4.176, 19.461], [3.021, 2.462, 19.104], [7.557, 0.628, 19.487], [0.088, 7.961, 16.229], [2.698, 0.618, 24.895], [8.472, 2.562, 15.173], [10.301, 5.505, 14.904], [3.012, 6.392, 17.974], [7.62, 2.37, 23.081], [3.842, 5.868, 24.47], [3.843, 9.367, 24.468], [6.507, 4.12, 23.37], [6.206, 2.4, 19.194], [7.652, 7.648, 19.414], [10.149, 2.395, 20.783], [2.37, 9.369, 23.08], [1.051, 0.645, 21.187], [3.694, 4.69, 20.046], [1.108, 9.286, 19.202], [0.493, 1.803, 18.987], [0.8, 4.116, 17.423], [6.167, 4.197, 21.199], [6.317, 5.959, 19.233], [8.973, 0.586, 20.982], [5.04, 5.949, 20.759], [1.256, 0.619, 23.369], [9.094, 2.369, 24.47], [10.388, 4.124, 24.839], [10.342, 2.376, 22.884], [8.122, 9.711, 15.168], [7.948, 7.619, 24.894], [1.258, 7.619, 23.367], [9.093, 9.369, 24.469], [2.697, 7.617, 24.893], [10.342, 9.378, 22.883], [10.341, 5.878, 22.883], [5.026, 9.358, 20.741], [8.112, 0.671, 17.458], [6.217, 0.564, 21.196], [10.189, 9.39, 20.75], [2.37, 5.868, 23.08], [2.682, 4.418, 18.19], [6.507, 7.619, 23.369], [3.662, 0.322, 20.476], [6.507, 0.618, 23.368], [6.339, 9.356, 19.215], [7.62, 5.868, 23.082], [10.389, 7.624, 24.839], [1.069, 7.602, 21.242], [3.843, 2.368, 24.47], [5.092, 2.375, 22.886], [5.138, 4.123, 24.841], [5.138, 0.62, 24.841], [5.091, 5.878, 22.885], [0.796, 6.131, 19.14], [0.11, 0.37, 16.481], [9.838, 5.883, 17.181], [4.628, 2.471, 20.559], [3.796, 7.629, 20.656], [0.579, 2.418, 15.136], [9.381, 3.573, 13.788], [8.27, 7.598, 17.42], [1.733, 1.11, 15.516], [9.599, 2.33, 17.198], [6.755, 0.463, 14.343], [9.031, 7.681, 20.931], [8.912, 9.426, 19.074], [1.44, 4.887, 11.056], [2.984, 8.262, 15.721], [1.027, 7.32, 14.375], [0.905, 4.079, 21.222], [5.368, 7.359, 16.817], [3.106, 2.211, 14.943], [1.729, 10.35, 14.408], [4.266, 8.609, 16.793], [3.96, 3.743, 16.839], [8.405, 4.204, 17.46], [2.735, 6.246, 13.873], [4.69, 4.561, 14.488], [8.474, 2.859, 10.348], [5.613, 2.148, 15.143]]}, "structure_after_r2SCAN": {"cell_angstrom": [10.5, 10.5, 30.0], "elements": "O Si O Si O O O Si Si Si Si O O O O O O O Si O O O O O O O O Si Si O O O Si Si Si Si O O O O O Si O Si Si O O Si O O O Si Si Si O O Si O O O O O O O O O O Si Si O O Si O O O Hf Hf O O O O Hf Hf O O Hf O O O Hf Hf O Hf O O O O O O Hf Hf Hf O Hf Hf O O O O O O O O O Hf Hf Hf O O O O Hf Hf O O O Hf O O Hf O Hf Hf O Hf O O O O Hf O O O O O O Ce Ce O O Ce O Tc Ce Ce O O O O Ce O O O O Tc O O O O O O", "tags": "000111001000100001110011001000101100001100001110000111111100111110111110122111221122221221111121112222111211111111122221222222111121212122122222111111111111111111111111111", "positions_angstrom": [[5.39, 8.342, 5.737], [2.246, 3.444, 5.82], [2.34, 6.485, 7.804], [0.882, 8.95, 11.03], [9.469, 5.389, 11.131], [6.155, 9.372, 12.89], [1.194, 2.421, 5.103], [0.856, 8.887, 6.319], [7.975, 5.792, 11.736], [4.861, 2.137, 6.435], [2.404, 6.354, 6.175], [0.125, 1.775, 7.428], [10.063, 9.144, 10.068], [1.341, 10.381, 5.881], [5.27, 7.155, 8.052], [6.27, 3.005, 6.447], [5.158, 4.375, 8.295], [3.34, 3.394, 9.903], [1.193, 1.409, 11.162], [5.17, 6.825, 12.737], [3.773, 2.955, 5.528], [7.704, 4.504, 8.331], [7.814, 1.74, 12.619], [3.937, 4.55, 12.041], [3.962, 6.274, 5.807], [1.108, 8.76, 7.916], [2.069, 8.15, 10.192], [6.443, 4.4, 7.3], [5.823, 9.786, 6.35], [7.312, 9.922, 5.761], [8.113, 0.208, 10.429], [1.628, 7.661, 5.58], [4.291, 5.567, 13.262], [7.284, 3.79, 9.794], [0.986, 2.712, 8.408], [5.941, 8.342, 8.908], [6.418, 5.698, 6.308], [5.719, 9.681, 7.979], [1.565, 10.377, 11.417], [10.162, 1.631, 11.677], [4.353, 1.982, 7.986], [0.433, 1.247, 5.924], [5.031, 0.62, 5.877], [8.786, 10.09, 6.314], [8.566, 1.526, 11.229], [5.34, 9.871, 15.827], [0.54, 8.142, 12.367], [1.553, 7.498, 8.818], [9.752, 8.802, 6.051], [9.444, 0.815, 5.462], [1.853, 4.984, 5.485], [2.717, 3.864, 11.305], [0.197, 5.168, 10.085], [6.054, 8.03, 12.009], [9.18, 5.912, 19.079], [2.082, 2.508, 11.985], [4.662, 3.266, 15.28], [6.024, 2.738, 9.91], [0.121, 3.906, 9.055], [8.699, 10.322, 7.929], [7.598, 8.347, 9.119], [5.443, 8.296, 10.467], [7.558, 7.341, 11.831], [0.308, 6.536, 9.26], [1.391, 1.695, 9.592], [2.088, 3.343, 7.419], [3.912, 9.045, 18.052], [8.645, 9.577, 9.377], [4.666, 3.08, 9.099], [7.994, 5.039, 13.161], [6.938, 5.04, 10.746], [5.295, 6.881, 6.45], [8.995, 2.444, 19.111], [8.349, 0.659, 24.666], [8.021, 9.409, 22.853], [10.587, 5.831, 20.595], [9.454, 9.435, 16.673], [6.699, 7.706, 21.014], [10.79, 0.664, 24.615], [5.492, 9.416, 22.656], [2.812, 0.796, 16.81], [2.58, 7.616, 19.153], [1.658, 4.159, 23.141], [3.098, 4.158, 24.668], [5.539, 7.664, 24.615], [9.495, 5.909, 24.241], [9.276, 4.17, 20.791], [8.349, 4.159, 24.67], [2.772, 2.409, 22.854], [2.44, 0.693, 18.975], [7.894, 4.212, 19.273], [3.301, 2.546, 18.952], [7.915, 0.663, 19.301], [0.388, 7.948, 16.073], [3.099, 0.658, 24.668], [8.726, 2.513, 15.006], [10.451, 5.49, 14.708], [3.318, 6.466, 17.659], [8.021, 2.41, 22.854], [4.243, 5.908, 24.242], [4.244, 9.408, 24.241], [6.908, 4.161, 23.143], [6.548, 2.446, 18.983], [8.014, 7.689, 19.24], [10.517, 2.427, 20.565], [2.771, 9.409, 22.853], [1.454, 0.685, 20.943], [4.039, 4.794, 19.823], [1.466, 9.321, 18.959], [0.814, 1.826, 18.755], [1.015, 4.132, 17.19], [6.534, 4.244, 20.966], [6.692, 6.003, 19.015], [9.353, 0.614, 20.783], [5.416, 6.0, 20.54], [1.658, 0.659, 23.142], [9.495, 2.41, 24.243], [10.79, 4.164, 24.612], [10.744, 2.416, 22.657], [8.452, 9.696, 14.978], [8.35, 7.659, 24.667], [1.659, 7.659, 23.14], [9.494, 9.409, 24.242], [3.099, 7.658, 24.666], [10.743, 9.418, 22.656], [10.742, 5.918, 22.656], [5.416, 9.407, 20.542], [8.392, 0.678, 17.245], [6.593, 0.613, 20.975], [10.572, 9.424, 20.532], [2.771, 5.908, 22.853], [2.873, 4.526, 18.067], [6.908, 7.659, 23.142], [4.066, 0.337, 20.147], [6.908, 0.659, 23.141], [6.698, 9.385, 19.006], [8.021, 5.908, 22.855], [10.79, 7.664, 24.612], [1.464, 7.635, 20.994], [4.244, 2.408, 24.243], [5.494, 2.415, 22.659], [5.539, 4.163, 24.614], [5.54, 0.661, 24.614], [5.492, 5.918, 22.658], [1.246, 6.052, 18.939], [0.423, 0.383, 16.265], [10.082, 5.903, 16.999], [4.97, 2.522, 20.34], [4.198, 7.695, 20.358], [0.815, 2.411, 14.875], [9.492, 3.656, 13.633], [8.576, 7.639, 17.233], [2.023, 1.187, 15.282], [9.893, 2.353, 17.003], [6.982, 0.479, 14.334], [9.423, 7.721, 20.727], [9.277, 9.469, 18.873], [1.48, 4.89, 11.063], [3.235, 8.197, 15.371], [1.22, 7.288, 14.214], [1.298, 4.099, 20.98], [5.655, 7.278, 16.472], [3.369, 2.297, 14.714], [2.076, 10.422, 14.183], [4.521, 8.501, 16.461], [4.109, 3.813, 16.684], [8.678, 4.237, 17.259], [2.845, 6.068, 13.781], [4.97, 4.574, 14.348], [8.489, 2.859, 10.304], [5.847, 2.186, 15.165]]}, "run_times": ["melt and quench of 2 cells with the learned potential PET-MAD, 64 runs (171 atoms): 2,659 to 7,281 s each on 4 vCPUs (AMD EPYC, Intel Xeon).", "r²SCAN relaxation, 127 runs (171 atoms): 703 to 15,956 s each on 16 vCPUs (AMD EPYC, Intel Xeon).", "HSE06 single point, 4 runs (171 atoms): 905 to 3,491 s each on 16 vCPUs (AMD EPYC, Intel Xeon).", "r²SCAN relaxation, with no result as it passed its time limit: 21,604 s on 16 vCPUs (AMD EPYC)."]}